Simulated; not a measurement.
{"formula": "MgS", "space_group": "Fm-3m", "property": "the cohesive energy, and the share of it that comes from correlation", "method": {"name": "AFQMC on cohesion, starting from the crystal as relaxed in r²SCAN", "program": "Our DFT code; VASP 6.6.1", "as_run": ["Our DFT code calculated the energy by auxiliary-field quantum Monte Carlo (AFQMC) for the structure that r²SCAN relaxed, in a supercell of 8 atoms at one k-point, with a basis made from PBEsol's orbitals. VASP carried it to the infinite crystal by the random-phase approximation (RPA) on Hartree–Fock orbitals."], "by_quantity": ["cohesive energy: AFQMC"], "in_general": "Auxiliary-field quantum Monte Carlo (AFQMC), without a constraint, in a supercell of up to 168 electrons, carried to the infinite crystal by Hartree–Fock and the random-phase approximation (RPA). It leaves out vibrations and spin–orbit coupling. Our DFT code does the random walk, with harder atomic datasets than a ground state's, at their own cutoff. VASP gives Hartree–Fock and the RPA. Our own scripts choose the supercells, extrapolate in the basis and the k-mesh, and add the parts.", "caveats": ["The error is judged from tests against measurements, the walk's noise and the supercell's shape."]}, "notes": ["Our DFT code calculated the energy by auxiliary-field quantum Monte Carlo (AFQMC) for the structure that r²SCAN relaxed, in a supercell of 8 atoms at one k-point, with a basis made from PBEsol's orbitals. VASP carried it to the infinite crystal by the random-phase approximation (RPA) on Hartree–Fock orbitals.", "The error is judged from tests against measurements, the walk's noise and the supercell's shape. Much of it cancels between two forms of one formula, whose corrections have differed by about 0.02 eV per atom in our runs. The walk had 104 orbitals, and was carried to a complete basis by walking with more for each electron in a cell of 2 atoms."], "caution": "Some of these results are doubtful; see the notes after them.", "structure": {"cell": {"a": 5.204}, "sites": [["Mg", "4a", 0, 0, 0], ["S", "4b", 0.5, 0.5, 0.5]], "relaxed_in": "r²SCAN", "starting_structure": "a measured one from the Crystallography Open Database"}, "values": {"cohesive_energy_by_AFQMC_in_eV_per_atom": 4.02, "correction_by_AFQMC_to_the_cohesive_energy_in_eV_per_atom": 0.01, "share_of_the_cohesive_energy_that_comes_from_correlation_in_%": 31}, "notes_on_the_results": {"notes": ["Cohesive energy by AFQMC: 4.02 ± 0.06 eV per atom, from free atoms that are calculated in the same way, without zero-point motion.", "r²SCAN itself gives 4.01 eV per atom, so the correction by AFQMC is 0.01 ± 0.06.", "That correction is no more than its error, so it doesn't settle whether the two methods disagree.", "On the same structure, Hartree–Fock gives 2.76 eV per atom, and with the RPA's correlation on its orbitals it gives 3.79. The walk adds 0.23 to that, since the RPA overstates the free atoms' correlation more than the crystal's. So correlation gives 31 ± 1% of the cohesive energy."], "on_the_method": {"uncertainty_of_the_calculation": {"cohesive energy": "0.06 eV per atom"}}}, "run_times": {"this_calculation": ["Our DFT code, PBEsol ground state (2 atoms, 80 k-points): 1 s on 4 vCPUs (Intel Xeon).", "Our DFT code, free-projection AFQMC energy with its PBEsol orbitals, 4 runs (1 k-point): from 9 s (2 atoms, 8 correlated electrons, 48 orbitals, statistical error of 1.0 meV per atom) to 86 s (8 atoms, 32 correlated electrons, 104 orbitals, statistical error of 0.7 meV per atom) on 16 vCPUs (Intel Xeon), summing to 3.0 min."]}}